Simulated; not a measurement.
{"formula": "CaZr(AsO4)2", "space_group": "I-4m2", "property": "refractive index and optical absorption", "method": {"name": "r²SCAN by independent particles, moved to HSE06's gap, without excitons, local fields, phonons or spin–orbit coupling", "program": "dft", "known_error": "In our tests on 54 crystals with direct gaps over 1.2 eV, it missed the refractive index measured below the gap by 3% on average, while Abbe numbers were about a quarter too high, and absorption near the edge was often only half the measured."}, "notes": ["The remaining notes are on the crystal's structure and ground state.", "The gap in r²SCAN is typically 20 to 30% too narrow, by our tests."], "structure": {"cell": {"a": 6.945, "c": 6.153}, "sites": [["Ca", "2a", 0, 0, 0], ["Zr", "2c", 0, 0.5, 0.25], ["As", "2b", 0, 0, 0.5], ["As", "2d", 0, 0.5, 0.75], ["O", "8i", 0.1916, 0, 0.6693], ["O", "8i", 0.3234, 0, 0.0622]], "relaxed_in": "r²SCAN", "starting_structure": "a calculated one, made by putting other elements into a structure from the Materials Project or the Crystallography Open Database and relaxing it with the learned potential PET-OMat"}, "values": {"refractive_index_at_long_wavelengths": 1.85, "electronic_permittivity": 3.44, "refractive_index_at_589_nm": 1.88, "refractive_index_at_589_nm_by_polarisation": {"across c": 1.84, "along c": 1.96}, "birefringence_at_long_wavelengths": 0.119, "birefringence_at_589_nm": 0.125, "abbe_number": 47, "onset_of_direct_absorption_at_1_per_μm_eV": 6.13, "onset_above_band_gap_eV": 0.39, "onset_of_direct_absorption_at_10_per_μm_eV": 6.43, "direct_absorption_at_589_nm_per_μm": 0, "efficiency_of_an_ideal_solar_cell_0.5_μm_thick_by_direct_absorption_percent": 0.0}, "ground_state": {"method": "r²SCAN", "program": "dft", "energy_above_hull_meV_per_atom": 9, "magnetic_order": "none"}, "notes_on_the_results": {"notes": ["Every transition is moved up by 1.24 eV, which makes the least direct gap 5.75 eV, as in HSE06. That is also its band gap, to within 0.02 eV.", "The transition across r²SCAN's least direct gap, at Γ, is forbidden or nearly so: its Kane energy 2|p|²/m is under 0.01 eV. The first transition at that point whose mean Kane energy is 1 eV or more lies 0.33 eV higher.", "Direct absorption that is under 1 per μm, but can still matter in a thick piece, begins at the least direct gap of 5.75 eV.", "Some polarisation reaches 1 per μm at 6.10 eV, and at 6.25 eV all of them do, a spread of 0.15 eV. By axis, it is first reached at 6.10 eV across c and 6.25 eV along c.", "Up to 13 eV, the mean ε₂, smoothed, has peaks of 2.5 at 6.8 eV, 4.8 at 8.4 eV, 3.6 at 10.2 eV and 3.8 at 12.1 eV.", "The onsets share the error of HSE06's gap. In our tests on crystals other than halides to which it gave 4 to 6 eV, HSE06 missed 14 measured band gaps by 0.4 eV on average, nearly always too narrow, and 28 edges of absorption by as much, either way."]}, "run_times": {"this_property": ["HSE06 single point with band energies (12 atoms, 32 k-points, bands at 3 k-points): 20 s on 16 vCPUs (AMD EPYC).", "r²SCAN single point with independent-particle optics, 2 runs (12 atoms, 5×5×5 k-mesh): 15 s (1 k-point for the optics, 32 empty bands) and 93 s (44 empty bands) on 4 vCPUs (AMD EPYC).", "Together these used 13 vCPU-minutes."]}}